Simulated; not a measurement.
{"formula": "Mn2Pt5Sn", "space_group": "Pbam", "property": "Mössbauer parameters", "of": {"nucleus": "119Sn"}, "method": {"name": "r²SCAN", "program": "dft", "known_error": "In our tests its isomer shifts missed 27 measured ones by 0.12 mm/s on average, and its splittings were typically a quarter off, and too large for tin(II)."}, "notes": ["The parameters are for atoms at rest. Velocities are for the γ ray of 23.87 keV. The splitting has the sign of eQVzz, for the excited level's tabulated quadrupole moment Q of −132 mb (Stone, IAEA, INDC(NDS)-0833, 2021).", "The hyperfine field rests on the calculated magnetic order, leaves out its orbital and dipolar parts, and isn't given as a value. At Sb in Pd₂MnSb it was 15% too large (Phys. Rev. C 13, OSTI 7362589).", "The isomer shift is against CaSnO₃ or SnO₂, from the density at the nucleus by a straight line that is fitted to the measured shifts of 27 sites. How well it ranks similar crystals hasn't been tested.", "Spin–orbit coupling is left out, which can move the gradients at and beside Pt and Sn. In our tests it moved some heavy elements' by next to nothing, and Bi's in Bi₂Se₃ by over half.", "The gradients are those of the magnetic state, whose order, uneven filling of the orbitals or slight distortion can give a site a gradient or an asymmetry that the structure's symmetry forbids.", "A range runs over a site's atoms, which the magnetic state makes differ.", "The remaining notes are on the crystal's structure and ground state.", "A non-collinear magnetic order, of which none was calculated, may be lower.", "r²SCAN can give a metal moments that are too large, or that the real one lacks, and can choose the wrong order."], "structure": {"cell": {"a": 5.59, "b": 11.059, "c": 4.056}, "sites": [["Mn", "4g", 0.2041, 0.1375, 0], ["Pt", "2b", 0, 0, 0.5], ["Pt", "4g", 0.2231, 0.3821, 0], ["Pt", "4h", 0.0381, 0.7467, 0.5], ["Sn", "2d", 0, 0.5, 0.5]], "relaxed_in": "r²SCAN", "starting_structure": "a calculated one from the Alexandria database"}, "values": {"sites": {"Sn": {"isomer_shift_mm_per_s": 1.24, "quadrupole_splitting_mm_per_s": -0.55, "Vzz_1e21_V_per_m2": 6.45, "asymmetry": {"from": 0.42, "to": 0.47}, "contact_hyperfine_field_T": null}}}, "ground_state": {"method": "r²SCAN", "program": "dft", "energy_above_hull_meV_per_atom": 9, "magnetic_order": "antiferromagnetic"}, "notes_on_the_results": {"notes": ["At Sn the calculation gives a contact hyperfine field of size 8.1 to 14.3 T.", "By Löwdin's projections, Sn's valence shell holds 1.38 s and 3.00 p electrons, of which the p orbital along the axis of Vzz holds 0.98 electrons, and the two across it 1.01 each on average. These counts move charge from anions to cations, so they compare only between sites with like neighbours, and to about 0.03 electron. In our tests an imbalance of under 0.2 electron followed the gradient poorly. In a few test crystals an s electron was worth about +3.6 mm/s of shift, and a p electron −0.4."]}, "run_times": {"this_property": ["r²SCAN single point with electric field gradients, 2 runs (32 atoms, spin-polarised): 59 s (120 k-points) and 1.7 min (216 k-points) on 16 vCPUs (AMD EPYC).", "r²SCAN single point (32 atoms, 192 k-points, spin-polarised): 4.9 min on 16 vCPUs (Intel Xeon).", "Together these used 2.0 vCPU-hours."]}}